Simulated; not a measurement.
{"formula": "La2Pd7In12", "space_group": "P-6", "property": "Bader charges", "method": {"name": "r²SCAN, with Bader's analysis of the density", "program": "our DFT code", "known_error": "In our tests on over 100 crystals, our DFT code's and VASP's mean charges of an element differed by 0.01 e in the median, and by about 0.3 e at most, in perchlorates, where our DFT code's match a calculation with all the electrons."}, "notes": ["Sites are numbered by element in the order of the structure's list, and are given only where an element's atoms differ by 0.05 e or more.", "A Bader charge is not an oxidation state: in a salt it's usually smaller, and in an alloy it also counts how the atoms share the space.", "Our own script averages the atoms' charges, and gives any maximum of the density on a bond between two like atoms of a non-metal or metalloid to those atoms.", "Electrons between the atoms, as in an electride, count as an atom's unless the density has a maximum there."], "values": {"mean_charges_e": {"La": 1.56, "Pd": -0.92, "In": 0.27}, "charges_of_unlike_sites_e": {"Pd1": -0.79, "Pd2": -0.87, "Pd3": -1.01, "In1": 0.14, "In2": 0.34, "In3": 0.19, "In4": 0.43}, "mean_basin_volumes_Å3": {"La": 24.4, "Pd": 22.1, "In": 20.4}}, "structure": {"cell": {"a": 10.782, "c": 4.452}, "sites": [["La", "1a", 0, 0, 0], ["La", "1d", "1/3", "2/3", 0.5], ["Pd", "1e", "2/3", "1/3", 0], ["Pd", "3j", 0.0327, 0.4554, 0], ["Pd", "3k", 0.2456, 0.2311, 0.5], ["In", "3j", 0.1412, 0.7447, 0], ["In", "3j", 0.3746, 0.1942, 0], ["In", "3k", 0.0263, 0.2794, 0.5], ["In", "3k", 0.5415, 0.4198, 0.5]], "relaxed_in": "r²SCAN", "starting_structure": "a calculated one from the Alexandria database"}, "ground_state": {"method": "r²SCAN", "program": "our DFT code", "energy_above_hull_meV_per_atom": 38, "magnetic_order": "none"}, "run_times": {"this_property": ["Our DFT code, r²SCAN single point with Bader charges (21 atoms, 275 k-points): 31 s on 16 vCPUs (Intel Xeon)."]}}